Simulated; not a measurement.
{"formula": "Hg3SiS2F6", "space_group": "P-3m1", "property": "electric field gradients and quadrupole couplings", "method": {"name": "r²SCAN+rVV10", "program": "dft", "known_error": "These runs use's own PAW data, which differ from the ground state's."}, "notes": ["The gradients are for atoms at rest. Vzz is the tensor's principal value of largest size. A coupling is the size of eQVzz/h, for the isotope's tabulated quadrupole moment Q (Stone, IAEA, INDC(NDS)-0833, 2021).", "Spin–orbit coupling is left out, which can move the gradients at and beside Hg. In our tests it moved some heavy elements' by next to nothing, and Bi's in Bi₂Se₃ by over half.", "We haven't compared a gradient at Hg with measurement, so the known error doesn't cover it.", "The remaining notes are on the crystal's structure and ground state.", "The gap of a halide in r²SCAN+rVV10 is typically 25 to 35% too narrow, by our tests."], "caution": "The crystal's structure or ground state is in some doubt; see the notes after the results.", "values": {"sites": {"Hg": {"Vzz_1e21_V_per_m2": -66.9, "asymmetry": 0.29, "Vzz_axis": "towards a neighbouring S", "isotope": "201Hg", "quadrupole_coupling_size_MHz": 626, "highest_NQR_line_MHz": 317}, "Si": {"Vzz_1e21_V_per_m2": 0.21, "asymmetry": 0.0}, "S": {"Vzz_1e21_V_per_m2": -5.88, "asymmetry": 0.0, "isotope": "33S", "quadrupole_coupling_size_MHz": 9.87, "highest_NQR_line_MHz": 4.93}, "F": {"Vzz_1e21_V_per_m2": 11.6, "asymmetry": 0.24}}}, "structure": {"cell": {"a": 7.291, "c": 4.421}, "sites": [["Hg", "3e", 0.5, 0, 0], ["Si", "1b", 0, 0, 0.5], ["S", "2d", "1/3", "2/3", 0.241], ["F", "6i", 0.1104, 0.8896, 0.282]], "relaxed_in": "r²SCAN+rVV10", "starting_structure": "a calculated one from the Materials Project"}, "ground_state": {"method": "r²SCAN+rVV10", "program": "dft", "energy_above_hull_meV_per_atom": 53, "magnetic_order": "none"}, "notes_on_the_results": {"notes": ["The remaining notes are on the crystal's structure and ground state.", "The crystal lies 53 meV per atom above another structure of this formula, one from Alexandria in space group C2/m."]}, "run_times": {"this_property": ["r²SCAN+rVV10 single point with electric field gradients (12 atoms, 243 k-points): 13 s on 4 vCPUs (Intel Xeon)."]}}